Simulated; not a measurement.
{"formula": "Rb2LaGdO4", "space_group": "P-3m1", "property": "effective masses", "method": {"name": "r²SCAN without spin–orbit coupling or phonons, as the bare bands' conductivity masses, averaged over each edge's carriers at 300 K", "program": "The DFT code and BoltzTraP2 26.3.1", "known_error": "We have no test on magnets or on bands as narrow as its holes', whose masses depend strongly on the functional, and whose real carriers often hop as small polarons."}, "notes": ["A carrier's mass is the harmonic mean over directions.", "The distance to the next band is the least at one k-point, among the states within 0.1 eV of the edge.", "The masses are averaged over magnetic domains.", "Spin–orbit coupling on its heavy atoms can change the masses markedly.", "The moments are held in their order, which a real crystal may have lost at 300 K. Another order, even of nearly the same energy, can halve or double a heavy mass.", "Values are capped at 50 mₑ. A heavier mass is only rough, and the interpolation's noise can make it far too light.", "The remaining notes are on the crystal's structure and ground state.", "The gap in r²SCAN is typically 20 to 30% too narrow, by our tests.", "r²SCAN can choose the wrong magnetic order, or give one to a crystal that really has none."], "values": {"electron_mass_mₑ": 0.81, "electron_masses_by_direction_mₑ": {"in the ab plane": 0.85, "along c": 0.75}, "electron_density_of_states_mass_mₑ": 1.1, "effective_density_of_conduction_states_at_300_K_per_cm3": 2.7e+19, "distance_to_the_next_conduction_band_of_its_spin_eV": 0.06, "hole_mass_mₑ": 7.2, "hole_masses_by_direction_mₑ": {"in the ab plane": 5.0, "along c": "over 50"}, "hole_density_of_states_mass_mₑ": 8.4, "effective_density_of_valence_states_at_300_K_per_cm3": 6.1e+20, "distance_to_the_next_valence_band_of_its_spin_eV": 0.0}, "structure": {"cell": {"a": 3.635, "c": 13.086}, "sites": [["Rb", "2d", "1/3", "2/3", 0.2542], ["La", "1a", 0, 0, 0], ["Gd", "1b", 0, 0, 0.5], ["O", "2d", "1/3", "2/3", 0.5862], ["O", "2d", "1/3", "2/3", 0.9052]], "relaxed_in": "r²SCAN", "starting_structure": "a calculated one from the Open Quantum Materials Database"}, "ground_state": {"method": "r²SCAN", "program": "dft", "energy_above_hull_meV_per_atom": 18, "magnetic_order": "antiferromagnetic"}, "notes_on_the_results": {"notes": ["Holes: 4.96 mₑ in the ab plane and 88 along c, with a harmonic mean of 7.24. Their density-of-states mass, with all bands and valleys, is 8.41 mₑ. At the edge's own wavevector, the next band of its spin lies 0.18 eV lower. Among the states within 0.1 eV of the edge, that vertical distance falls to zero.", "The magnetic cell is twice as large as the crystal's primitive cell. That folds the bands, so the next band can be the same one, brought from another wavevector."]}, "run_times": {"this_property": ["r²SCAN single point with band energies, 7 runs (16 atoms, 150 k-points, spin-polarised): from 12 s (bands at 1 k-point) to 69 s (bands at 320 k-points) on 16 vCPUs, summing to 3.9 min.", "BoltzTraP2, band interpolation and Boltzmann transport (16 atoms, 26 bands, 561 irreducible k-points): 36 s on 4 vCPUs (AMD EPYC).", "Together these used 64 vCPU-minutes."]}}